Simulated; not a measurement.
{"formula": "C10H6Br4Cl2CuN2", "space_group": "C2/c", "property": "refractive index and optical absorption", "method": {"name": "r²SCAN+rVV10 by independent particles, moved to HSE06's gap, without excitons, local fields, phonons or spin–orbit coupling", "program": "dft", "known_error": "We have no test on magnets, and in our tests on 54 other crystals with direct gaps over 1.2 eV, it missed the refractive index measured below the gap by 3% on average."}, "notes": ["The onsets share the error of HSE06's gap. In our tests on 44 magnetic insulators of 3d metals, HSE06 missed the measured gap, mostly an edge of absorption, by 0.7 eV on average, and was usually too wide.", "The remaining notes are on the crystal's structure and ground state.", "r²SCAN binds monovalent Cu in halides too weakly against divalent Cu and the metal, by 0.3 to 0.5 eV for each Cu atom in our tests against measurement. So it makes the real CuCl, CuBr and CuI unstable, and halides with less Cu too stable.", "Without a U, the gap in r²SCAN+rVV10 of a compound with moments on an open d shell can be several times too narrow.", "r²SCAN+rVV10 can choose the wrong magnetic order, or give one to a crystal that really has none."], "caution": "Some of these results are doubtful; see the notes after them.", "values": {"refractive_index_at_long_wavelengths": 1.84, "electronic_permittivity": 3.39, "refractive_index_at_589_nm": 1.89, "refractive_index_at_589_nm_by_polarisation": {"at 14° from a": 1.77, "along b": 1.94, "at 16° from c": 1.96}, "birefringence_at_long_wavelengths": 0.184, "birefringence_at_589_nm": 0.189, "abbe_number": 19, "onset_of_direct_absorption_at_1_per_μm_eV": 2.95, "onset_above_band_gap_eV": 0.02, "onset_of_direct_absorption_at_10_per_μm_eV": 4.06, "direct_absorption_at_589_nm_per_μm": 0, "efficiency_of_an_ideal_solar_cell_0.5_μm_thick_by_direct_absorption_percent": 4.1}, "structure": {"cell": {"a": 8.038, "b": 12.817, "c": 14.549, "beta": 91.77}, "sites": [["Cu", "4e", 0, 0.2101, 0.25], ["C", "8f", 0.0005, 0.2505, 0.5755], ["C", "8f", 0.0566, 0.3164, 0.0753], ["C", "8f", 0.0652, 0.3283, 0.9808], ["C", "8f", 0.0746, 0.1654, 0.5344], ["C", "8f", 0.0826, 0.1599, 0.4398], ["N", "8f", 0.0158, 0.2347, 0.3855], ["H", "8f", 0.0067, 0.257, 0.8507], ["H", "8f", 0.1241, 0.3961, 0.9519], ["H", "8f", 0.1422, 0.0959, 0.4052], ["Br", "8f", 0.1481, 0.4202, 0.1532], ["Br", "8f", 0.1595, 0.0553, 0.6081], ["Cl", "8f", 0.2407, 0.354, 0.7583]], "relaxed_in": "r²SCAN+rVV10", "starting_structure": "a measured one from the Crystallography Open Database"}, "ground_state": {"method": "r²SCAN+rVV10", "program": "dft", "energy_above_hull_meV_per_atom": 271, "magnetic_order": "antiferromagnetic"}, "notes_on_the_results": {"notes": ["Every transition is moved up by 1.54 eV, which makes the least direct gap 2.95 eV, as in HSE06. The band gap in HSE06 is 2.93 eV, and without phonons nothing is absorbed between the two.", "The transition across r²SCAN+rVV10's least direct gap is weak: its Kane energy 2|p|²/m is 0.02 eV, as a mean over polarisations. Several states lie at each end, and the Kane energy is summed over those at one end. The first transition at that point whose mean Kane energy is 1 eV or more lies 2.42 eV higher.", "Some polarisation reaches 1 per μm at 2.95 eV, and each has done so by 3.14 eV. But they don't all reach it at once until 3.47 eV.", "Up to 10 eV, the mean ε₂, smoothed by 0.1 eV, has peaks of 0.36 at 3.5 eV, 0.51 at 4.1 eV, 4.6 at 6.1 eV and 2.4 at 7.0 eV.", "Sunlight (AM1.5G) offers 2.3 mA/cm² above the band gap of 2.93 eV, of which a film 500 nm thick on a mirror, with no reflection at its front, absorbs 1.7. With only the radiative loss of a perfect absorber with that gap, a film's efficiency would be 4.1%. That is as uncertain as the absorption near the edge.", "The shift exceeds the gap that it corrects, so the strength of the absorption near the edge is uncertain. Where that absorption is strong, the index is uncertain too, even at long wavelengths. In a magnet one shift for all transitions is crude, and those within an ion's own shell, which colour many such crystals, are missing. Local fields, which are strong in a molecule or a molecular ion, would lower the index most along its bonds, and can halve the birefringence.", "The remaining notes are on the crystal's structure and ground state.", "The spins lie 7.6 Å or more apart and hardly couple, so they would be paramagnetic at all but the lowest temperatures."]}, "run_times": {"this_property": ["HSE06 single point with band energies (100 atoms, 4 k-points, bands at 3 k-points, spin-polarised): 3.9 min on 32 vCPUs (Intel Xeon).", "r²SCAN+rVV10 single point with independent-particle optics (100 atoms, 48 k-points, 545 bands, k·p interpolation between the k-points, spin-polarised): 7.8 min on 16 vCPUs (AMD EPYC).", "r²SCAN+rVV10 single point with independent-particle optics (100 atoms, 48 k-points, 1 k-point for the optics, 128 empty bands, spin-polarised): 19 min on 16 vCPUs (Intel Xeon).", "Together these used 9.2 vCPU-hours."]}}